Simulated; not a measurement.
{"series": "P in place of the Ge on the dangling bonds in a stack of Al₂O₃ on Ge(001)", "what_changes": "the site", "about": "These values are gathered from the members' own records, and the series may have further members that aren't given here. A pair of members is compared in the methods that have both. The methods disagree on it if two put it in opposite orders, each by more than any stated margin, and it's otherwise too close to tell if one is within that margin. Signs are counted likewise. A percentage is null where the mean size is within the margin. Agreement between methods doesn't show that they're right.", "quantities": [{"quantity": "the energy that passivation takes up, in eV, with atoms exchanged with their elements and the Fermi level at mid-gap in Ge", "methods_and_checks": ["Plane-wave PAW DFT, with waves that fade out about a cutoff of 510 eV and end at 561, the one k-point (¼, ¼, ¼) and 0.01 eV of Gaussian smearing. The meta-GGA r²SCAN and the screened hybrid HSE06 each relaxed all the atoms, at a fixed lattice. The learned potential PET-MAD proposed the forms. Each defect is in its lowest held charge, and a group such as OH is whole unless a note says otherwise. A layer's band edges are calculated apart, in the same functional on a k-mesh, and lined up by the potential at its inner atoms. They are the bulk material's, and lack a thin layer's confinement, though a monolayer's are those of the lone sheet. A crystal's have r²SCAN's shift from spin–orbit coupling, which nothing else has, and a glass's lie in the tails of its bands. Against 10 measured activation energies of H₂'s reaction with dangling bonds and of the H's loss, with zero-point terms, HSE06 was 0.35 eV off on average (16% of their size). That missed our marks, but beat predicting no change between like cases. The others' mean misses were: HISS 0.36 eV (17%), r²SCAN 0.39 eV (18%). At the Si and Ge of a channel, its barriers counted from H₂ in the gas were on average 0.33 eV too low (21%), and its energies to free an H atom 0.48 eV too high (18%). Some of the measured barriers count from H₂ dissolved in the oxide, which could move that first error by 0.1 eV (6%) either way. Those are all in Si, SiGe, SiC or SiO₂, and no other material's, passivant's or step's energy was checked. r²SCAN's anharmonic X–H stretches were on average 2.6% from 12 measured ones, some of them on free surfaces. That failed our check, as it did no better between like cases than predicting no change. Against 10 measured levels of dangling bonds at Si and SiC under SiO₂, HSE06 was 0.58 eV off on average (28% of the gap). That failed our check, as it did no better between like cases than predicting no change. On Si its +1/0 levels were on average 0.31 eV too low (28%), and its 0/−1 levels 0.13 eV too high (12%). On SiC those of a C adatom over a second-layer C, which may not be the measured centre, were 2.01 eV too high (62%). Against 46 measured levels of main-group defects in bulk crystals, placed in the middle of such stacks' channels, HSE06 gave a value for 43, and was 0.13 eV off on average (7% of the gap). That missed our marks, but beat predicting no change between like cases. Against 24 measured levels of transition metals placed likewise, HSE06 was 0.18 eV off on average (13% of the gap). That passed our check. Against 9 measured levels in insulators, which are less surely assigned, HSE06 gave a value for 7, and was 0.54 eV off on average (8% of the insulator's calculated gap), mostly too low. That missed our marks, but beat predicting no change between like cases. Against 36 measured valence offsets at insulators, HSE06 was 0.73 eV off on average (36% of their size), mostly too low. That missed our marks, but beat predicting no change between like cases. HSE06's isotropic hyperfine couplings were a median of 22% from 9 measured ones. That missed our marks, but beat predicting no change between like cases. For Al₂O₃ on Ge(001), the HSE06 barrier for holes from Ge into amorphous Al₂O₃, as a mean over its interfaces, is 0.90 eV (28%) under one laboratory's measurement. "], "members": [{"member": "a dangling bond on Ge, backed by three Ge, at H116, 0.5 Å into the Ge from interface 2, the lower (001) face of Ge under Al₂O₃", "note": "At mid-gap HSE06 has the charge −1 when bare, and 0 with the passivant.", "HSE06": -0.63, "HISS": -0.79, "r²SCAN": -0.58}, {"member": "a dangling bond on Ge, backed by two Ge and one O, at H102, 0.8 Å into the Ge from interface 1, the upper (001) face of Ge under Al₂O₃", "note": "At mid-gap HSE06 has the charge −1 when bare, and 0 with the passivant. With the passivant: In HSE06's charge −2 every held start rebonded, so that the defect left the site at which it was made, or spread into the glass. A level to a charge that stayed includes that rearrangement, which needn't be undone when the carrier returns.", "HSE06": -0.4, "HISS": -0.5, "r²SCAN": -0.32}, {"member": "a dangling bond on Ge, backed by two Ge and one O, at H114, 0.2 Å into the Ge from interface 2, the lower (001) face of Ge under Al₂O₃", "note": "At mid-gap HSE06 has the charge −1 when bare, and 0 with the passivant.", "HSE06": -0.38, "HISS": -0.55, "r²SCAN": -0.3}], "agreement": {"margin": 0.05, "all methods": {"on_each_member's_sign": {"agree": 3, "disagree": 0}, "on_each_pair's_order": {"agree": 2, "disagree": 0, "too_close_to_tell": 1}}, "HISS against HSE06": {"on_each_member's_sign": {"agree": 3, "disagree": 0}, "on_each_pair's_order": {"agree": 2, "disagree": 0, "too_close_to_tell": 1}, "mean_difference": -0.143, "mean_absolute_difference_as_percent_of_the_mean_size": 30.5, "mean_absolute_difference_in_changes_between_members_as_percent_of_their_mean_size": 28.0}, "r²SCAN against HSE06": {"on_each_member's_sign": {"agree": 3, "disagree": 0}, "on_each_pair's_order": {"agree": 2, "disagree": 0, "too_close_to_tell": 1}, "mean_difference": 0.07, "mean_absolute_difference_as_percent_of_the_mean_size": 14.9, "mean_absolute_difference_in_changes_between_members_as_percent_of_their_mean_size": 12.0}}}]}